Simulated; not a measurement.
{"formula": "Rb2Pb2Te2Se", "space_group": "C2/m", "property": "effective masses", "method": {"name": "r²SCAN+rVV10 without spin–orbit coupling or phonons, as the bare bands' conductivity masses, averaged over each edge's carriers at 300 K", "program": "The DFT code and BoltzTraP2 26.3.1", "known_error": "Without spin–orbit coupling, masses in compounds of Tl, Pb, Bi, Po or At can be far off, and in our tests on two lead chalcogenides were about four times the measured ones or more."}, "notes": ["A carrier's mass is the harmonic mean over directions.", "The distance to the next band is the least at one k-point, among the states within 0.1 eV of the edge.", "Spin–orbit coupling on its heavy atoms can change the masses markedly.", "Coordinates of k are in the reciprocal axes of the conventional cell.", "The remaining notes are on the crystal's structure and ground state.", "Without spin–orbit coupling, the gap in r²SCAN+rVV10 of a compound of Pb, Bi or Po can be far wider than the real one, as it is in PbTe and Bi₂Te₃.", "With spin–orbit coupling a gap in r²SCAN+rVV10 is usually too narrow, so it needn't be nearer the real one than the gap without."], "caution": "Some of these results are doubtful; see the notes after them.", "structure": {"cell": {"a": 16.244, "b": 4.899, "c": 8.491, "beta": 119.54}, "sites": [["Rb", "4i", 0.4627, 0, 0.2376], ["Pb", "4i", 0.1949, 0, 0.2832], ["Te", "4i", 0.1583, 0, 0.6023], ["Se", "2a", 0, 0, 0]], "relaxed_in": "r²SCAN+rVV10", "starting_structure": "a calculated one from the Alexandria database"}, "values": {"electron_mass_mₑ": 0.62, "electron_masses_by_direction_mₑ": {"at 12° from the normal to the ab plane": 0.31, "along b": 0.98, "at 12° from a": 1.6}, "electron_density_of_states_mass_mₑ": 0.98, "effective_density_of_conduction_states_at_300_K_per_cm3": 2.4e+19, "conduction_bottom_at": "zone-boundary point k = (0, 0, 0.5)", "distance_to_the_next_conduction_band_eV": 0.23, "hole_mass_mₑ": 0.52, "hole_masses_by_direction_mₑ": {"at 19° from the normal to the bc plane": 0.25, "along b": 0.8, "at 19° from c": 2.1}, "hole_density_of_states_mass_mₑ": 1.2, "effective_density_of_valence_states_at_300_K_per_cm3": 3.2e+19, "valence_top_at": "near k = (1, 0.11, 0)", "distance_to_the_next_valence_band_eV": 0.84}, "ground_state": {"method": "r²SCAN+rVV10", "program": "dft", "energy_above_hull_meV_per_atom": 76, "magnetic_order": "none"}, "notes_on_the_results": {"notes": ["HSE06 puts the conduction bottom at zone-boundary point k = (1, 0, 0), so the electrons' masses may differ from these."]}, "run_times": {"this_property": ["r²SCAN+rVV10 single point with band energies, 2 runs (7 atoms, 36 k-points): 7 s (bands at 1 k-point) and 26 s (bands at 58 k-points) on 4 vCPUs (Intel Xeon).", "r²SCAN+rVV10 single point with band energies, 5 runs (7 atoms, 36 k-points): from 8 s (bands at 274 k-points) to 18 s (bands at 320 k-points) on 16 vCPUs, summing to 66 s.", "BoltzTraP2, band interpolation and Boltzmann transport (7 atoms, 3 bands, 663 irreducible k-points): 23 s on 4 vCPUs (Intel Xeon).", "Together these used 21 vCPU-minutes."]}}